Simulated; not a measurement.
{"material": "amorphous Zr₅₀Bi₃₉Nb₁₁ oxide", "nominal_atomic_percent": {"Bi": 13.64, "Nb": 3.85, "O": 65.03, "Zr": 17.48}, "how_its_cells_were_made": "The learned potential PET-MAD-S 1.6 cooled 6 melts of about 103 atoms (starting temperature 4000 to 4500 K) at 89 to 99 K/ps, with its pressure corrected to DFT's, to 45% of their starting temperature, and then to 300 K in a few ps. VASP, in r²SCAN+rVV10 without spin, then relaxed each glass's atoms and volume at 0 K. Springs kept the hot anions from pairing. So fast a quench leaves more disorder than a real glass has, and the composition may really crystallise or unmix.", "cell": "Number 6 of 6. One cell's values scatter about the glass's.", "atoms_in_the_cell": {"Bi": 14, "Nb": 4, "O": 67, "Zr": 18}, "structure": {"method": "A learned potential's quench, last relaxed in r²SCAN+rVV10 by our DFT code.", "cubic_cell_side_angstrom": 11.586, "positions_angstrom": {"Bi": [[8.96, 0.45, 3.82], [8.33, 8.15, 3.03], [0.19, 9.29, 4.45], [7.64, 9.16, 10.92], [3.04, 0.42, 6.68], [9.96, 2.9, 0.99], [6.73, 4.93, 4.75], [3.75, 8.91, 7.93], [10.07, 5.79, 10.15], [0.34, 9.99, 8.96], [3.42, 3.27, 4.22], [2.51, 6.8, 5.2], [4.96, 3.94, 7.55], [4.49, 6.86, 2.52]], "Nb": [[8.91, 0.56, 9.5], [4.67, 11.58, 10.34], [1.31, 7.68, 11.0], [2.32, 9.93, 1.28]], "O": [[9.66, 5.7, 7.96], [9.33, 11.49, 6.01], [4.18, 9.19, 5.86], [6.43, 6.37, 6.34], [1.23, 0.96, 7.59], [0.95, 1.74, 10.65], [5.05, 9.7, 10.55], [8.99, 3.53, 2.82], [3.99, 2.31, 6.59], [3.94, 11.52, 8.6], [6.39, 0.47, 10.25], [1.0, 11.55, 1.59], [1.78, 9.69, 10.41], [3.12, 8.36, 0.5], [6.57, 8.81, 7.35], [1.78, 9.55, 7.44], [1.22, 3.88, 7.88], [3.9, 1.79, 10.96], [3.43, 11.32, 0.51], [2.6, 3.69, 0.51], [10.62, 7.23, 4.12], [0.5, 9.08, 1.01], [8.3, 7.43, 9.91], [5.54, 7.01, 9.14], [10.84, 5.02, 1.38], [8.52, 6.34, 1.84], [7.43, 4.7, 8.65], [10.28, 3.58, 9.45], [5.47, 2.97, 9.29], [2.58, 4.75, 5.73], [8.36, 6.21, 4.47], [2.77, 7.27, 9.76], [10.24, 10.29, 3.32], [10.6, 9.06, 6.19], [11.29, 8.12, 10.03], [3.51, 4.6, 9.07], [10.81, 2.71, 6.87], [10.09, 0.81, 1.94], [8.75, 7.76, 7.08], [10.05, 11.08, 10.82], [5.95, 5.33, 2.46], [6.1, 3.66, 0.12], [4.69, 5.78, 0.05], [3.17, 6.93, 7.2], [6.17, 8.09, 3.33], [0.77, 11.42, 4.94], [2.73, 9.6, 2.96], [1.48, 2.47, 4.91], [10.58, 1.66, 4.44], [10.14, 4.78, 5.56], [0.78, 5.84, 9.99], [6.43, 7.64, 0.36], [4.55, 6.64, 4.66], [8.5, 1.68, 11.02], [8.22, 2.06, 8.47], [7.49, 9.6, 5.02], [8.32, 10.58, 8.66], [2.68, 1.73, 2.73], [10.53, 0.78, 8.53], [0.56, 6.19, 6.67], [1.39, 6.51, 0.88], [8.92, 9.33, 1.07], [2.94, 5.06, 3.01], [0.52, 2.68, 1.78], [0.37, 4.75, 3.75], [7.62, 3.53, 6.1], [8.37, 4.58, 11.26]], "Zr": [[10.23, 6.82, 6.13], [8.43, 9.71, 6.76], [5.87, 8.27, 5.44], [11.1, 0.79, 6.3], [0.27, 2.44, 8.94], [6.93, 5.6, 0.75], [0.5, 4.11, 5.8], [10.58, 10.54, 1.07], [9.04, 3.8, 7.4], [9.95, 5.25, 3.25], [4.64, 7.62, 10.77], [2.24, 1.61, 0.6], [0.71, 1.24, 3.28], [7.35, 3.15, 10.13], [1.27, 4.73, 1.81], [1.94, 5.72, 8.38], [7.29, 6.78, 8.19], [4.25, 3.87, 10.88]]}}, "density": {"method": "The volume that VASP's r²SCAN+rVV10 gave after the learned potential's quench.", "known_error": "It was 4% from the measured density (root mean square) in 45 oxide glasses and dense films.", "g_per_cm3": 6.42}, "thermal_conductivity": {"method": "Calculated by the harmonic theory of Allen and Feldman, in r²SCAN+rVV10 without spin, by our plane-wave PAW DFT code. That relaxed the cell's atoms again at its volume, to 0.003 eV/Å, and found its force constants by perturbation theory, at 500 eV and Γ. They were interpolated to 4×4×4 wavevectors, with the long-ranged forces of the Born charges. A mode's diffusivity sums its couplings to the others by the heat flux, and we gave that sum's delta function a Gaussian's standard deviation of 0.98 meV, which is four spacings of the lower half of the modes. The modes have Bose–Einstein statistics, and the structure is frozen at every temperature. Anharmonicity, the long free paths of sound waves, any electrons' heat and a film's interfaces are left out.", "known_error": "It usually reads low, and it failed its check on films. For about 55 bulk oxide glasses at room temperature, it gave a median 0.8 of the measured value, and 0.65 to 1.1 for eight in ten. About a quarter of those were measured as diffusivities, which we multiplied by our own heat capacities. For 19 oxide and nitride films the median was 0.8 too, but that range was 0.5 to 1.6, and it predicted the changes between one laboratory's films no better than assuming none. In–Zn and In–Ga–Zn oxides read 0.45 to 0.75, and no oxide of Hf or Zr could be checked. Other temperatures are nearly unchecked, and the cold values can be much lower still, as Si₃N₄'s was at 100 K.", "cautions": ["Some of these results are doubtful; see the notes after them."], "at_300_k_w_per_m_k": 0.654, "along_x_y_and_z_at_300_k_w_per_m_k": [0.61, 0.668, 0.684], "by_temperature_w_per_m_k": {"100 K": 0.326, "150 K": 0.451, "200 K": 0.543, "250 K": 0.608, "300 K": 0.654, "400 K": 0.709, "500 K": 0.74, "600 K": 0.758}, "notes_on_the_results": {"cautions": ["In this cell, some interpolated modes away from Γ are imaginary, and are left out."]}}, "dielectric_response": {"method": "Perturbation theory in r²SCAN+rVV10 by our DFT code, on a shifted 2×2×2 mesh, with the ions' part from the harmonic modes at Γ. One soft mode can dominate that part in a cell.", "known_error": "These weren't themselves checked against measurements. In 356 oxide cells both constants were a median 2% above those of a method in VASP, whose static constant erred by about 25% against measured oxides. That one was 1.6 to 1.8 times too high for five of nine films with much La or Zr, and only 0.4 to 0.6 of the four highest measured constants, those of Nb₂O₅, SrTa₂O₆, LaLuO₃ and a bismuth borate.", "electronic_dielectric_constant": 4.72, "static_dielectric_constant": 25.2, "mean_born_charges_e": {"Bi": 4.03, "Nb": 5.78, "O": -2.56, "Zr": 5.11}}, "run_times": ["r²SCAN+rVV10 relaxation, perturbation theory with a field and Allen–Feldman sums in our DFT code (103 atoms): 804 s on 16 vCPUs (AMD EPYC)."]}